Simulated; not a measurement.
{"series": "Monolayers with Pb on the site of a cation beside H as an adatom", "what_changes": "the host", "about": "These values are gathered from the members' own records, and the series may have further members that aren't given here. A pair of members is compared in the methods that have both. The methods disagree on it if two put it in opposite orders, each by more than any stated margin, and it's otherwise too close to tell if one is within that margin. Signs are counted likewise. A percentage is null where the mean size is within the margin. Agreement between methods doesn't show that they're right.", "quantities": [{"quantity": "the neutral defect's formation energy, with every element from its own phase, in eV", "methods_and_checks": ["Plane-wave DFT, of single defects or pairs in free-standing monolayers, in cells of 72 to 252 sites at Γ, with no spin–orbit coupling. Each charge's lowest shape and spin was searched for, and charged cells are corrected to a lone defect. HSE06, r²SCAN+rVV10 and rev-vdW-DF2 are relaxed on their own lattices. The screened hybrid, whose exact exchange follows the sheet's screening, is a single point on HSE06's structure. X_Y is X on a site of Y, v a vacancy, ad an adatom and i an interstitial. The levels missed their lab check, by about 15% of the gap against 12 that were measured on substrates, and ordered those no better than chance. HSE06's type of doping was right in 24 of 26 cases. No formation energy was checked against a measurement."], "members": [{"member": "Pb_B–H_ad in h-BN", "note": "The defect bends or strains the whole cell, so its energies depend on the cell's size, and a substrate would change them.", "HSE06": 4.66, "r²SCAN+rVV10": 4.5, "rev-vdW-DF2": 4.46}, {"member": "Pb_In–H_ad in InSe", "note": "At the charge 0, r²SCAN+rVV10 has another shape or spin than HSE06, and rev-vdW-DF2 starts from that.", "HSE06": 1.38, "r²SCAN+rVV10": 1.41, "rev-vdW-DF2": 1.27}, {"member": "Pb_Sn–H_ad in SnS₂", "HSE06": 1.51, "r²SCAN+rVV10": 1.48, "rev-vdW-DF2": 1.32}], "agreement": {"margin": 0.1, "all methods": {"on_each_member's_sign": {"agree": 3, "disagree": 0}, "on_each_pair's_order": {"agree": 2, "disagree": 0, "too_close_to_tell": 1}}, "r²SCAN+rVV10 against HSE06": {"on_each_member's_sign": {"agree": 3, "disagree": 0}, "on_each_pair's_order": {"agree": 2, "disagree": 0, "too_close_to_tell": 1}, "mean_difference": -0.0533, "mean_absolute_difference_as_percent_of_the_mean_size": 2.9, "mean_absolute_difference_in_changes_between_members_as_percent_of_their_mean_size": 5.8}, "rev-vdW-DF2 against HSE06": {"on_each_member's_sign": {"agree": 3, "disagree": 0}, "on_each_pair's_order": {"agree": 2, "disagree": 0, "too_close_to_tell": 1}, "mean_difference": -0.167, "mean_absolute_difference_as_percent_of_the_mean_size": 6.6, "mean_absolute_difference_in_changes_between_members_as_percent_of_their_mean_size": 2.7}}}, {"quantity": "the (+1/0) level, in eV above the middle of each method's own gap", "methods_and_checks": ["Plane-wave DFT, of single defects or pairs in free-standing monolayers, in cells of 72 to 252 sites at Γ, with no spin–orbit coupling. Each charge's lowest shape and spin was searched for, and charged cells are corrected to a lone defect. HSE06, r²SCAN+rVV10 and rev-vdW-DF2 are relaxed on their own lattices. The screened hybrid, whose exact exchange follows the sheet's screening, is a single point on HSE06's structure. X_Y is X on a site of Y, v a vacancy, ad an adatom and i an interstitial. The levels missed their lab check, by about 15% of the gap against 12 that were measured on substrates, and ordered those no better than chance. HSE06's type of doping was right in 24 of 26 cases. No formation energy was checked against a measurement."], "members": [{"member": "Pb_B–H_ad in h-BN", "note": "HSE06's gap is 5.67 eV.", "HSE06": -3.21, "screened hybrid": -3.05, "r²SCAN+rVV10": -3.09, "rev-vdW-DF2": -2.69}, {"member": "Pb_In–H_ad in InSe", "note": "HSE06's gap is 2.27 eV. At the charge 0, r²SCAN+rVV10 has another shape or spin than HSE06, and rev-vdW-DF2 starts from that. In HSE06 the charge +1 is never the lowest (negative U).", "HSE06": -0.97, "screened hybrid": -0.99, "r²SCAN+rVV10": -1.07, "rev-vdW-DF2": -0.86}, {"member": "Pb_Sn–H_ad in SnS₂", "note": "HSE06's gap is 2.52 eV.", "HSE06": -0.09, "screened hybrid": -0.13, "r²SCAN+rVV10": -0.19, "rev-vdW-DF2": -0.22}], "agreement": {"margin": 0.1, "all methods": {"on_each_member's_sign": {"agree": 2, "disagree": 0, "too_close_to_tell": 1}, "on_each_pair's_order": {"agree": 3, "disagree": 0}}, "screened hybrid against HSE06": {"on_each_member's_sign": {"agree": 2, "disagree": 0, "too_close_to_tell": 1}, "on_each_pair's_order": {"agree": 3, "disagree": 0}, "mean_difference": 0.0333, "mean_absolute_difference_as_percent_of_the_mean_size": 5.2, "mean_absolute_difference_in_changes_between_members_as_percent_of_their_mean_size": 6.4}, "r²SCAN+rVV10 against HSE06": {"on_each_member's_sign": {"agree": 2, "disagree": 0, "too_close_to_tell": 1}, "on_each_pair's_order": {"agree": 3, "disagree": 0}, "mean_difference": -0.0267, "mean_absolute_difference_as_percent_of_the_mean_size": 7.5, "mean_absolute_difference_in_changes_between_members_as_percent_of_their_mean_size": 7.1}, "rev-vdW-DF2 against HSE06": {"on_each_member's_sign": {"agree": 2, "disagree": 0, "too_close_to_tell": 1}, "on_each_pair's_order": {"agree": 3, "disagree": 0}, "mean_difference": 0.167, "mean_absolute_difference_as_percent_of_the_mean_size": 17.8, "mean_absolute_difference_in_changes_between_members_as_percent_of_their_mean_size": 20.8}}}, {"quantity": "the (0/-1) level, in eV above the middle of each method's own gap", "methods_and_checks": ["Plane-wave DFT, of single defects or pairs in free-standing monolayers, in cells of 72 to 252 sites at Γ, with no spin–orbit coupling. Each charge's lowest shape and spin was searched for, and charged cells are corrected to a lone defect. HSE06, r²SCAN+rVV10 and rev-vdW-DF2 are relaxed on their own lattices. The screened hybrid, whose exact exchange follows the sheet's screening, is a single point on HSE06's structure. X_Y is X on a site of Y, v a vacancy, ad an adatom and i an interstitial. The levels missed their lab check, by about 15% of the gap against 12 that were measured on substrates, and ordered those no better than chance. HSE06's type of doping was right in 24 of 26 cases. No formation energy was checked against a measurement."], "members": [{"member": "Pb_B–H_ad in h-BN", "note": "HSE06's gap is 5.67 eV.", "HSE06": 1.89, "screened hybrid": 2.04, "r²SCAN+rVV10": 1.54, "rev-vdW-DF2": 1.7}, {"member": "Pb_In–H_ad in InSe", "note": "HSE06's gap is 2.27 eV. At the charge 0, r²SCAN+rVV10 has another shape or spin than HSE06, and rev-vdW-DF2 starts from that. At the charge -1 the carrier is lower when spread over the cell in HSE06 and r²SCAN+rVV10, where a higher state that holds it is counted. At the charge -1 the same atoms were 0.2 eV lower as another defect, in r²SCAN+rVV10's rough search, which isn't counted.", "HSE06": 1.79, "screened hybrid": 1.78, "r²SCAN+rVV10": 1.67}, {"member": "Pb_Sn–H_ad in SnS₂", "note": "HSE06's gap is 2.52 eV.", "HSE06": 0.47, "screened hybrid": 0.5, "r²SCAN+rVV10": 0.48, "rev-vdW-DF2": 0.41}], "agreement": {"margin": 0.1, "all methods": {"on_each_member's_sign": {"agree": 3, "disagree": 0}, "on_each_pair's_order": {"agree": 2, "disagree": 1}}, "screened hybrid against HSE06": {"on_each_member's_sign": {"agree": 3, "disagree": 0}, "on_each_pair's_order": {"agree": 2, "disagree": 0, "too_close_to_tell": 1}, "mean_difference": 0.0567, "mean_absolute_difference_as_percent_of_the_mean_size": 4.6, "mean_absolute_difference_in_changes_between_members_as_percent_of_their_mean_size": 11.3}, "r²SCAN+rVV10 against HSE06": {"on_each_member's_sign": {"agree": 3, "disagree": 0}, "on_each_pair's_order": {"agree": 2, "disagree": 0, "too_close_to_tell": 1}, "mean_difference": -0.153, "mean_absolute_difference_as_percent_of_the_mean_size": 11.6, "mean_absolute_difference_in_changes_between_members_as_percent_of_their_mean_size": 25.4}, "rev-vdW-DF2 against HSE06": {"on_each_member's_sign": {"agree": 2, "disagree": 0}, "on_each_pair's_order": {"agree": 1, "disagree": 0}, "mean_difference": -0.125, "mean_absolute_difference_as_percent_of_the_mean_size": 10.6, "mean_absolute_difference_in_changes_between_members_as_percent_of_their_mean_size": 9.2}}}]}